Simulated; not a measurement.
{"formula": "SnS2", "space_group": "P6_3mc", "property": "point defect", "of": {"defect": "Cl on S's site", "site": ["S", "2a", 0, 0, 0.1227]}, "method": {"name": "HSE06 supercell at one k-point, with the atoms held where r²SCAN+rVV10 left them after a search in PBEsol, and corrected for its size", "program": "VASP 6.6.1, with our DFT code for the band gap and the permittivities, and pydefect 0.10.1 for the correction", "known_error": "Twenty donors' levels were 0.13 eV from measured ones on average, but the eight deeper than 0.1 eV were 0.3 off and the worst 1.2."}, "notes": ["VASP then ran HSE06 on three of the defect's structures and on the perfect cell, with the atoms held. Those are the states that were stable in r²SCAN or might become so, and the hybrid hasn't tested any other charge. The valence-band top is the perfect cell's highest level, moved by r²SCAN's step from its k-point to the true top, and the gap of 2.2 eV is HSE06's by our DFT code. These values leave out spin–orbit coupling, which hardly changes the ground state's gap.", "Only the nearest neighbours are listed, so longer bonds may be left out.", "The remaining notes are on the crystal's structure and ground state.", "The gap in r²SCAN+rVV10 is typically 20 to 30% too narrow, by our tests."], "caution": "Some of these results are doubtful; see the notes after them.", "structure": {"cell": {"a": 3.661, "c": 11.943}, "sites": [["Sn", "2b", "1/3", "2/3", 0], ["S", "2a", 0, 0, 0.1227], ["S", "2b", "1/3", "2/3", 0.3774]], "relaxed_in": "r²SCAN+rVV10", "starting_structure": "a calculated one from the Materials Project"}, "values": {"host_band_gap_eV": 2.15, "stable_charges": [1, 0], "transition_levels": [{"charges": "+1/0", "above_valence_band_eV": null, "below_conduction_band_eV": null}]}, "ground_state": {"method": "r²SCAN+rVV10", "program": "our DFT code", "energy_above_hull_meV_per_atom": 0, "magnetic_order": "none"}, "notes_on_the_results": {"notes": ["Charges from +1 to −1 were calculated, in a supercell of 54 atoms whose images lie 11.0 Å apart. There, at one mean-value k-point, away from Γ, VASP relaxed ten defect structures with PBEsol, and then, with r²SCAN+rVV10, the best at each charge that the defect held. A relaxation stops, often at its first step in the second functional, once it is predicted to gain under 4 meV more in the first or 8 meV in the second, and that gain is counted. One that runs out of steps may have up to 50 meV left. The size correction (after Kumagai and Oba) uses a static permittivity of 5.5 to 16.8 by axis. Of two sites it is on the one that is lowest at a charge of +1, by 0.00 eV in PBEsol. Its other charges were started only there, and on another site its levels may differ.", "A carrier is widely spread in the hybrid. In so small a cell its exchange with itself and the size correction then make its level too deep, so that isn't settled.", "As the Fermi level rises through the gap, the defect's charge goes from +1 to 0. (+1/0) isn't settled, and came out 2.13 eV above the valence-band top and 0.02 eV below the conduction-band bottom. No negative state was found to be stable in the gap (though the crossing (0/−1) lies only 0.25 eV inside the conduction band).", "Counting from the valence-band top, the study from r²SCAN+rVV10's energies, in the same gap, has (+1/0) not settled.", "At a charge of +1, it has 3 Sn at 2.73 to 2.77 Å, where S had 3 Sn at 2.57 Å. At a charge of 0, with one unpaired electron and 38% of the atoms' spin on three Sn and one S, it has 3 Sn at 2.72 to 2.79 Å, where S had 3 Sn at 2.57 Å.", "At a charge of 0 a carrier has a wide orbital, which in so small a cell gains up to 0.10 eV too much by exchange with itself, so it may be bound that much less. At a charge of 0 the structure wasn't relaxed in the hybrid, and may spread the electron too far in so polar a crystal, so its level may be deeper.", "At a charge of −1 the extra electrons spread widely from each of the search's usual starting structures that settled in PBEsol, whose conduction band lies too low. So four distorted starting structures were relaxed again at a k-point where that band lies 0.36 eV higher. The lowest structure that kept those electrons localised was relaxed in r²SCAN+rVV10 at the usual k-point, and kept them there too."]}, "run_times": {"this_property": ["Our DFT code, r²SCAN single point, 2 runs (6 atoms): 9 s (98 k-points) and 13 s (400 k-points) on 4 vCPUs (Intel Xeon).", "Our DFT code, r²SCAN single point with band energies, 4 runs (6 atoms): from 7 s (192 k-points, bands at 4 k-points) to 19 s (98 k-points, bands at 64 k-points) on 4 vCPUs, summing to 45 s.", "Our DFT code, HSE06 single point with band energies (6 atoms, 98 k-points, bands at 4 k-points): 38 s on 16 vCPUs (AMD EPYC).", "Our DFT code, r²SCAN DFPT Γ-point phonons, permittivity and Born charges with their ground state (6 atoms, 192 k-points, further k-points of its own for the field's response): 18 s on 16 vCPUs (AMD EPYC).", "pydefect, finite-size charge corrections, 16 runs: 2 to 4 s each on 4 vCPUs (AMD EPYC), summing to 43 s.", "Its runs, timed or not, include those on the perfect crystal, and the semilocal search for the defect's structures."]}}